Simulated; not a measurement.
{"formula": "Rh2SbTe3", "space_group": "Pm", "property": "optical response and colour of a metal", "method": {"name": "r²SCAN", "program": "dft", "known_error": "In our tests on 21 metals, its reflectance near 633 nm missed the measured one by 4 percentage points in the median, but by 19 to 28 in copper, TiN and AuAl₂, and in an earlier test by 38 in VN."}, "notes": ["The spectrum is that of independent particles, without local fields or spin–orbit coupling. The free electrons' damping isn't calculated, but taken as 0.1 eV. The transitions between bands are smeared by 0.1 eV, and their lifetimes, which would smooth peaks and dips, are left out.", "A reflectance is a flat surface's at normal incidence, and the colour is that of its mirror reflection in daylight. They and ε are means over polarisations. The film is free-standing and has that mean ε, and the sunlight is AM1.5G. The sphere is far smaller than the wavelength, and a value for a range is a mean over photon energy.", "The lowest plasmon is taken as the first energy at which ε₁ rises through zero with an ε₂ under 2, or under 5 if that zero is sharp. The strongest peak of energy loss can lie far higher. Over 8 eV ε₁ often grazes zero, so the plasmon can be many eV wide, and another zero could have counted. Its energy hasn't been tested against measurement."], "values": {"unscreened_plasma_energy_of_free_electrons_eV": 3.13, "least_unscreened_plasma_energy_over_polarisations_eV": 2.81, "polarisation_of_plasmon_and_onset": "in the direction in which the crystal conducts best", "lowest_plasmon_eV": 18.15, "interband_onset_eV": null, "reflectance_percent": {"450 nm": 52, "550 nm": 48, "633 nm": 47, "650 nm": 46}, "permittivity_at_633_nm": {"ε1": 15, "ε2": 17}, "interband_ε2": {"0.5 eV": 17, "0.75 eV": 9.4, "1 eV": 8.7, "1.25 eV": 11, "1.5 eV": 13, "2 eV": 17, "3 eV": 20, "5 eV": 7.2}, "colour_CIELAB": {"L*": 75, "a*": -1, "b*": -3, "C*": 4}, "sunlight_absorbed_by_an_opaque_piece_percent": 53, "daylight_through_a_10_nm_film_percent": 21, "width_of_hyperbolic_range_eV": 0.0, "absorption_of_a_small_sphere_in_water_um2_per_um3": {"400 to 700 nm": 8.8, "700 to 1350 nm": 3.6}, "mean_interband_ε2_from_800_to_2500_nm": 11}, "structure": {"cell": {"a": 5.407, "b": 4.073, "c": 6.448, "beta": 90.41}, "sites": [["Rh", "1a", 0, 0, 0], ["Rh", "1b", 0.495, 0.5, 0.5033], ["Sb", "1a", 0.2223, 0, 0.6351], ["Te", "1a", 0.787, 0, 0.3741], ["Te", "1b", 0.2788, 0.5, 0.1352], ["Te", "1b", 0.7192, 0.5, 0.8682]], "relaxed_in": "r²SCAN", "starting_structure": "a guess, made by putting other elements into another crystal's structure, and relaxing or resizing it with learned potentials"}, "ground_state": {"method": "r²SCAN", "program": "dft", "energy_above_hull_meV_per_atom": 22, "magnetic_order": "none"}, "notes_on_the_results": {"notes": ["The free electrons' plasma energy is 3.13 eV (3.4 nearly perpendicular to the bc plane, 3.2 along b and 2.8 at 6° from c). The plasmon is given for light polarised in the direction in which the crystal conducts best. That polarisation's ε₁ first rises through zero at 0.79 eV, but with an ε₂ of 12 that is too damped to count as a plasmon. The lowest zero that is sharp, or has little loss, is the plasmon at 18.15 eV.", "Up to 8 eV, the mean ε₂ of the transitions between bands has local peaks of 23 at 2.5 eV and 5.5 at 7.1 eV. For light polarised in the direction in which the crystal conducts best, the ε₂ of the transitions between bands is already over 1 at 0.3 eV, the lowest energy that is looked at, so no onset is given. A clear window, in which it stays under 1 just above the plasmon, is looked for only where the plasmon lies under 5 eV.", "Between 0.5 and 5 eV, a small sphere of it in water absorbs with its most prominent peak at 0.80 eV, where its cross-section for each volume is 7.0 μm² per μm³ and ε is −3.6 + 9.4i for the polarisation that absorbs most. By 5 eV that cross-section has risen further, to 72. The sphere's plasmon needs ε₁ near −3.5 and a small ε₂.", "From 5.89 eV to 7.34 eV, ε₁ is negative for one polarisation and positive for another, and that is the widest of several such stretches. But to count as hyperbolic it has to be larger in size than ε₂ in both, and no such range is 0.05 eV wide. Within that stretch it comes nearest at 6.27 eV, where ε is −2.1 + 5.3i along a and 1.9 + 4.6i along b."]}, "run_times": {"this_property": ["r²SCAN single point with independent-particle optics (6 atoms, 420 k-points, 210-point k-mesh for the optics, 101 bands, k·p interpolation between the k-points): 96 s on 4 vCPUs (AMD EPYC)."]}}